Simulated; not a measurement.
{"material": "amorphous Zn₅₃Sn₃₄W₁₃ oxide", "nominal_atomic_percent": {"O": 61.54, "Sn": 13.08, "W": 5.0, "Zn": 20.38}, "how_its_cells_were_made": "The learned potential PET-MAD-S 1.6 cooled 6 melts of about 100 atoms (starting temperature 2900 to 3900 K) at 64 to 85 K/ps, with its pressure corrected to DFT's, to 45% of their starting temperature, and then to 300 K in a few ps. VASP, in r²SCAN+rVV10 without spin, then relaxed each glass's atoms and volume at 0 K. Springs kept the hot anions from pairing. So fast a quench leaves more disorder than a real glass has, and the composition may really crystallise or unmix.", "cell": "Number 2 of 6. One cell's values scatter about the glass's.", "atoms_in_the_cell": {"O": 62, "Sn": 13, "W": 5, "Zn": 21}, "structure": {"method": "A learned potential's quench, last relaxed in r²SCAN+rVV10 by our DFT code.", "cubic_cell_side_angstrom": 10.702, "positions_angstrom": {"O": [[9.64, 0.08, 7.97], [10.24, 6.03, 5.19], [5.47, 2.06, 10.29], [2.77, 6.31, 2.53], [2.12, 6.02, 8.27], [9.92, 7.65, 1.0], [7.21, 0.15, 9.49], [1.8, 6.21, 0.05], [9.45, 3.38, 4.72], [5.21, 5.52, 3.75], [6.58, 1.61, 7.14], [0.5, 8.45, 6.95], [8.1, 6.7, 8.55], [3.31, 2.61, 7.72], [5.93, 10.42, 4.95], [3.07, 1.24, 0.38], [3.51, 9.11, 4.63], [0.5, 2.32, 6.58], [3.39, 4.33, 9.87], [4.72, 5.16, 7.6], [5.19, 7.89, 2.44], [7.26, 6.32, 0.44], [7.82, 6.91, 3.46], [2.25, 3.76, 1.52], [5.34, 7.41, 5.55], [1.12, 1.31, 2.77], [4.69, 2.86, 2.16], [6.57, 0.82, 1.67], [9.48, 5.28, 10.47], [8.48, 2.1, 10.63], [7.46, 4.44, 2.45], [10.28, 10.31, 0.04], [4.07, 0.34, 6.91], [9.08, 1.54, 2.91], [4.83, 5.41, 0.96], [3.45, 8.52, 7.65], [1.28, 10.63, 5.3], [10.18, 5.18, 7.63], [10.66, 8.67, 3.72], [6.84, 4.17, 9.22], [6.35, 9.21, 7.54], [2.24, 9.2, 2.2], [6.8, 2.12, 4.42], [7.79, 8.7, 10.52], [7.53, 5.42, 5.97], [0.83, 3.26, 9.31], [1.63, 0.42, 8.45], [3.23, 1.56, 4.8], [4.2, 0.21, 2.52], [8.63, 8.42, 6.12], [10.17, 7.75, 9.13], [4.81, 3.52, 5.26], [8.67, 0.27, 5.3], [8.27, 9.8, 2.31], [4.71, 10.02, 10.57], [2.22, 4.42, 6.38], [8.68, 2.83, 7.78], [2.46, 6.61, 5.06], [1.85, 8.95, 10.01], [10.33, 3.58, 1.76], [1.14, 3.68, 4.12], [5.0, 7.37, 9.72]], "Sn": [[6.35, 6.21, 2.2], [9.68, 7.09, 7.14], [5.21, 1.57, 5.7], [0.28, 9.61, 8.83], [8.36, 0.09, 0.49], [2.16, 1.16, 6.65], [6.09, 9.05, 9.49], [3.99, 7.23, 3.95], [4.74, 9.22, 6.3], [7.45, 0.37, 3.64], [7.1, 2.18, 9.04], [2.47, 10.62, 3.64], [0.26, 4.23, 5.95]], "W": [[4.81, 1.42, 1.15], [10.56, 2.55, 3.15], [2.96, 5.29, 1.05], [3.18, 4.41, 8.04], [8.83, 7.0, 10.36]], "Zn": [[1.89, 2.59, 10.63], [0.5, 5.15, 9.44], [8.35, 2.14, 5.97], [5.74, 5.58, 9.78], [10.35, 1.99, 8.39], [5.61, 5.23, 5.84], [8.52, 3.81, 0.86], [9.12, 8.15, 2.79], [8.51, 5.11, 4.22], [7.25, 7.4, 5.32], [5.96, 3.58, 3.46], [2.18, 7.42, 6.76], [4.07, 9.15, 1.51], [3.04, 10.54, 9.65], [2.98, 3.58, 4.65], [0.87, 7.15, 4.22], [0.75, 9.02, 1.06], [7.97, 10.22, 7.07], [3.07, 7.53, 9.35], [10.26, 9.72, 5.35], [8.05, 4.75, 7.81]]}}, "density": {"method": "The volume that VASP's r²SCAN+rVV10 gave after the learned potential's quench.", "known_error": "It was 4% from the measured density (root mean square) in 45 oxide glasses and dense films.", "g_per_cm3": 6.54}, "thermal_conductivity": {"method": "Calculated by the harmonic theory of Allen and Feldman, in r²SCAN+rVV10 without spin, by our plane-wave PAW DFT code. That relaxed the cell's atoms again at its volume, to 0.003 eV/Å, and found its force constants by perturbation theory, at 500 eV and Γ. They were interpolated to 4×4×4 wavevectors, with the long-ranged forces of the Born charges. A mode's diffusivity sums its couplings to the others by the heat flux, and we gave that sum's delta function a Gaussian's standard deviation of 1 meV, which is four spacings of the lower half of the modes. The modes have Bose–Einstein statistics, and the structure is frozen at every temperature. Anharmonicity, the long free paths of sound waves, any electrons' heat and a film's interfaces are left out.", "known_error": "It usually reads low, and it failed its check on films. For about 55 bulk oxide glasses at room temperature, it gave a median 0.8 of the measured value, and 0.65 to 1.1 for eight in ten. About a quarter of those were measured as diffusivities, which we multiplied by our own heat capacities. For 19 oxide and nitride films the median was 0.8 too, but that range was 0.5 to 1.6, and it predicted the changes between one laboratory's films no better than assuming none. In–Zn and In–Ga–Zn oxides read 0.45 to 0.75, and no oxide of Hf or Zr could be checked. Other temperatures are nearly unchecked, and the cold values can be much lower still, as Si₃N₄'s was at 100 K.", "at_300_k_w_per_m_k": 0.802, "along_x_y_and_z_at_300_k_w_per_m_k": [0.836, 0.794, 0.777], "by_temperature_w_per_m_k": {"100 K": 0.458, "150 K": 0.597, "200 K": 0.692, "250 K": 0.757, "300 K": 0.802, "400 K": 0.858, "500 K": 0.889, "600 K": 0.907}}, "dielectric_response": {"method": "Perturbation theory in r²SCAN+rVV10 by our DFT code, on a shifted 2×2×2 mesh, with the ions' part from the harmonic modes at Γ. One soft mode can dominate that part in a cell.", "known_error": "These weren't themselves checked against measurements. In 356 oxide cells both constants were a median 2% above those of a method in VASP, whose static constant erred by about 25% against measured oxides. That one was 1.6 to 1.8 times too high for five of nine films with much La or Zr, and only 0.4 to 0.6 of the four highest measured constants, those of Nb₂O₅, SrTa₂O₆, LaLuO₃ and a bismuth borate.", "electronic_dielectric_constant": 4.33, "static_dielectric_constant": 14.7, "mean_born_charges_e": {"O": -2.11, "Sn": 4.21, "W": 5.8, "Zn": 2.24}}, "run_times": ["r²SCAN+rVV10 relaxation, perturbation theory with a field and Allen–Feldman sums in our DFT code (101 atoms): 713 s on 16 vCPUs (AMD EPYC)."]}